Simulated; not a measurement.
{"formula": "TmMnGe", "space_group": "P-62m", "property": "surface energy and work function", "of": {"face": "(1 0 -1 0)", "terminations": ["Mn, with TmMnGe at 1.45 Å beneath it as cut", "Ge, with Tm at 0.48 Å beneath it as cut"]}, "method": {"name": "r²SCAN on a slab", "program": "our DFT code", "known_error": "In our r²SCAN tests on four faces of Fe and Ni, work functions were 0.25 to 1.0 eV too low, and Fe's mean surface energy matched measurement; other magnets' are untested."}, "notes": ["The slab was started in the crystal's magnetic order, and no other was tried at the face.", "The surface stress is rough: in our test on one face of a metal, it went from 0.8 to 1.9 N/m with the mesh and the thickness.", "The moments are sizes, for each element's outermost atoms, however deep those lie. Each is within a sphere whose radius is about 0.4 of its atom's shortest bond, so a change in that bond at the face changes the value by that alone.", "The cut breaks 21.0 Tm–Mn (3.14 to 3.29 Å), 10.5 Mn–Ge (2.65 to 2.83 Å), 10.5 Tm–Ge (2.91 to 2.93 Å) and 7.0 Tm–Tm (3.57 to 3.69 Å) bonds per nm², for the two new faces together.", "The slab's two sides differ, so its energy and stress are their means, and any pair of numbers is in the order of the terminations.", "The slab is bare and stoichiometric. A learned potential (PET-OMat) chose its cut and starting positions, from which r²SCAN relaxed it, with its middle held. A reconstruction may have been missed, and no other thickness was tried.", "The remaining notes are on the crystal's structure and ground state.", "A real form can lie above another if it is made at high pressure or temperature. DFT can also misrank two forms, as r²SCAN puts rutile above anatase, and hcp Co above bcc.", "Tm is calculated as trivalent, with its 4f electrons held in the core, so their moment and levels are left out. Its PAW file is pslibrary's, regenerated with an added f projector that was set by agreement with VASP.", "r²SCAN can give a metal moments that are too large, or that the real one lacks, and can choose the wrong order.", "r²SCAN's large moments on Mn made several metals' volumes over 5% too large in our tests."], "caution": "The crystal's structure or ground state is in some doubt; see the notes after the results.", "values": {"mean_surface_energy_J_per_m2": 1.51, "work_function_eV": [3.65, 3.87], "mean_tensile_surface_stress_averaged_over_directions_N_per_m": 0.8, "outer_atoms_move_out_from_slab_middle_A": [{"Mn": -0.21}, {"Ge": -0.14}], "moment_within_spheres_of_topmost_atoms_μB": [{"Mn": 4.12}, {"Mn": 3.63}], "their_moment_within_spheres_in_the_crystal_μB": [{"Mn": 3.68}, {"Mn": 3.74}]}, "structure": {"cell": {"a": 6.958, "c": 4.096}, "sites": [["Tm", "3f", 0.416, 0, 0], ["Mn", "3g", 0.7626, 0, 0.5], ["Ge", "1a", 0, 0, 0], ["Ge", "2d", "1/3", "2/3", 0.5]], "relaxed_in": "r²SCAN", "starting_structure": "a measured one from the Crystallography Open Database", "slab": {"atoms": 18, "thickness_A": 12.0, "surface_cell": {"a": 4.1, "b": 6.98, "gamma": 90.0}}}, "ground_state": {"method": "r²SCAN", "program": "our DFT code", "energy_above_hull_meV_per_atom": 13, "magnetic_order_without_4f_moments": "antiferromagnetic"}, "notes_on_the_results": {"notes": ["Another cut of this face gives 1.53 J/m², as the mean of its two sides.", "The remaining notes are on the crystal's structure and ground state.", "The crystal lies 13 meV per atom above another structure of this formula, a measured one (COD 1533959) in space group Pnma.", "In its magnetic order, a distortion strains the crystal by up to 1.4% and shifts atoms by up to 0.04 Å, which is averaged out in the structure that is given."]}, "run_times": {"this_property": ["The learned potential PET-OMat, first guess at the structure, which DFT may not use (18 atoms): 6 s on 4 vCPUs (AMD EPYC).", "The learned potential PET-OMat, screening and relaxations of candidate slabs, 4 runs (at most 96 atoms): from 23 s (1 face) to 2.3 min (9 faces) on 16 vCPUs, summing to 4.7 min.", "Our DFT code, r²SCAN relaxation in a fixed cell, 4 runs (spin-polarised, cell with vacuum): from 38 s (18 atoms, 54 k-points, 5 steps) to 14 min (54 atoms, 18 k-points, 7 steps) on 16 vCPUs, summing to 23 min.", "Our DFT code, r²SCAN single point, 7 runs (spin-polarised): from 64 s (18 atoms, 112 k-points, cell with vacuum) to 11 min (54 atoms, 40 k-points, cell with vacuum) on 16 vCPUs, summing to 34 min.", "Together these used 16 vCPU-hours.", "These runs were for 4 cuts of its faces together."]}}